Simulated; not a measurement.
{"material": "amorphous TeO₂", "defect": "Ge in place of Te", "method": "These results are calculated by density functional theory, in the hybrid HSE06 unless a key names another functional. The film is modelled by 6 periodic cells, with no surface, which were chosen from 8 for a low energy and a wide gap. First the learned potential PET-MAD-S 1.6 quenched them from the melt at about 50 K/ps, with springs to keep hot anions from pairing. r²SCAN then aged each by keeping whichever of over 100 local disturbances lowered it, and r²SCAN+rVV10 relaxed it to zero stress. Plain r²SCAN then relaxed its atoms once more. Each site is a random Te atom of a cell. The film only relaxes about the defect, and isn't melted or annealed with it, so an impurity that was there during growth may be bonded otherwise. Our plane-wave PAW DFT code relaxed each charge at fixed volume and spin, first in r²SCAN (500 eV) from distorted starts and from the neighbouring charges' structures, and then in HSE06 (450 eV) from the best of those, at Γ. Spin–orbit coupling and zero-point motion are left out. Charged cells have Kumagai and Oba's correction, and vertical levels that of Gake et al., both in our own code, with the film's dielectric constants from perturbation theory in r²SCAN, at Γ in one to three of its cells.", "known_error": "In our tests, mostly on vacancies, H and main-group guests in oxides and nitrides, a site's thermodynamic level in HSE06 moved by 0.05 eV in VASP at the same structures (root mean square), by 0.2 in a cell four times as large, and by 0.2 with 60% more starts, which moved a mean of six sites by 0.1. Most hardly moved, and a few by 1 eV or more. Those starts moved HSE06's vertical levels by 0.4 eV, and formation energies in both HSE06 and r²SCAN by 0.2, apart from two sites in Si₃N₄. Where we compared them, HSE06's gaps of such cells lay from about 1.5 eV under measured ones (SiO₂ and AlN) to about 1 over (Nb₂O₅), so whether a level near an edge is in a real film's gap isn't settled.", "check_against_measurements": "In HSE06, eleven vertical levels in amorphous oxides were 0.9 eV from measured absorption, photoemission and detrapping energies (root mean square), which misses our bar of 0.6, though an absorption also has the attraction that these leave out. The error in a change was 1.2 eV, against 2.1 for predicting none. HSE06's thermodynamic levels in two silicate glasses failed against redox potentials in melts: under 80% of pairs were in order, and changes were worse than predicting none. A melt compensates each charge and these cells don't, and the errors follow the defect's charge, by about 1 eV for each unit.", "definitions": "A level is the Fermi level at which two relaxed charges are equal in energy, whatever barrier lies between them. A vertical level keeps the atoms of its first charge, and has no attraction between electron and hole. Each method's edges are its own highest filled and lowest empty levels of the same cell with nothing added. They can be tail states, and they and the film's own traps can lie on the miscoordinated atoms that a fast quench leaves. U is the level at which a charge gains an electron less that at which it loses one. It is given only at sites where every carrier is on or beside the defect, and the spin on the Ge changes in both steps with no bond between anions made or broken, so its mean needn't be the difference of the mean levels. A carrier counts as spread if under about half of it lies in a sphere of 15 atoms' volume. So small a cell can't hold a shallow, hydrogen-like state. A state with no unpaired electron is spin-restricted. Each method has its own state of each charge, which is the lowest that it found, except that one with a spread carrier has to be 0.7 eV lower to count, and one with a carrier trapped elsewhere 0.5 eV. Charges that weren't tried can be lower, as the film itself can trap further carriers. A bond is any contact within 0.45 Å of the covalent radii's sum that no third atom bridges at over 80°. Formation energies have the Fermi level at the method's own valence edge, and exchange atoms with Ge and trigonal Te. They leave out what the glass itself gained, where undoing the defect shows a gain. If the Ge held all the change, its formal valence would be the charge plus 4. An atom's spin or share is that in its Voronoi cell.", "charges_tried": ["+1", "0", "−1", "−2"], "site": "3 of 6", "place_angstrom": [6.43, 12.06, 10.26], "bonds_of_the_Te_that_was_there_in_r2scan": "O at 1.89, O at 1.90, O at 2.11, O at 2.13 Å", "the_host_cells_atoms_by_number_of_bonds_in_r2scan": {"O": {"1": 4, "2": 59, "3": 5}, "Te": {"3": 6, "4": 21, "5": 7}}, "structure_before_relaxing_made_from_the_r2scan_host": {"lattice_angstrom": [[11.689, 0.413, 0.108], [0.408, 12.159, -0.186], [0.103, -0.189, 11.283]], "positions_angstrom": {"O1": [3.26, 4.94, 6.33], "O2": [4.18, 8.96, 10.59], "O3": [10.74, 4.18, 10.02], "O4": [5.55, 7.62, 1.23], "O5": [5.64, 3.93, 7.05], "O6": [0.35, 11.66, 9.03], "O7": [6.47, 4.13, 11.32], "O8": [8.82, 3.0, 3.57], "O9": [9.01, 12.42, 3.95], "O10": [1.46, 7.11, 0.15], "O11": [7.77, 5.45, 6.95], "O12": [10.88, 8.06, 4.29], "O13": [7.81, 9.71, 9.44], "O14": [1.95, 4.43, 10.61], "O15": [10.85, 7.01, 6.99], "O16": [8.89, 3.19, 0.95], "O17": [8.99, 0.51, 8.38], "O18": [0.44, 1.87, 5.2], "O19": [8.43, 5.95, 0.67], "O20": [6.99, 1.53, 10.5], "O21": [9.34, 10.75, 6.12], "O22": [8.94, 6.04, 4.64], "O23": [3.32, 7.07, 8.17], "O24": [5.22, 1.36, 7.02], "O25": [9.99, 0.0, 0.33], "O26": [1.69, 9.09, 3.88], "O27": [10.62, 7.76, 0.66], "O28": [4.15, 11.23, 5.41], "O29": [8.18, 9.56, 4.22], "O30": [6.61, 2.47, 1.99], "O31": [1.73, 1.72, 9.94], "O32": [3.09, 8.32, 1.69], "O33": [6.19, 5.41, 9.15], "O34": [1.6, 1.04, 2.68], "O35": [4.72, 3.92, 3.41], "O36": [8.31, 3.49, 9.14], "O37": [-0.43, -0.4, 6.59], "O38": [5.25, 12.32, 0.53], "O39": [4.53, 6.67, 3.9], "O40": [9.64, 10.31, 2.04], "O41": [8.12, 8.68, 0.53], "O42": [9.12, 7.38, 9.28], "O43": [6.41, 10.2, 6.38], "O44": [9.87, 3.98, 5.93], "O45": [3.16, 2.78, 8.02], "O46": [11.67, 6.57, 9.51], "O47": [6.04, 2.11, 4.54], "O48": [1.32, 6.47, 2.78], "O49": [2.12, 3.72, 2.27], "O50": [3.59, 11.19, 2.5], "O51": [4.33, 10.13, 8.07], "O52": [3.75, 5.55, 1.47], "O53": [4.48, 1.19, 9.74], "O54": [6.17, 12.07, 3.06], "O55": [6.7, 7.77, 7.94], "O56": [3.46, 1.34, 4.48], "O57": [1.02, 9.96, -0.29], "O58": [2.28, 9.59, 6.5], "O59": [5.37, 9.34, 3.53], "O60": [10.89, 2.61, 7.91], "O61": [13.44, 7.4, 5.84], "O62": [10.43, 5.86, 2.52], "O63": [10.73, 1.4, 2.59], "O64": [6.58, 7.69, 5.28], "O65": [7.82, 2.35, 6.4], "O66": [0.48, 2.58, 0.81], "O67": [7.73, 11.53, 0.38], "O68": [3.0, 11.38, 9.91], "Te69": [7.51, 4.32, 1.57], "Te70": [2.09, 5.96, 7.38], "Te71": [4.98, 1.97, 2.93], "Te72": [4.38, 9.57, 6.23], "Te73": [6.7, 0.92, 5.91], "Te74": [9.26, 10.42, 0.15], "Te75": [0.16, 5.71, -0.1], "Te76": [0.6, 11.78, -0.38], "Te77": [10.84, 6.19, 4.36], "Te78": [8.11, 4.29, 5.34], "Te79": [9.74, 10.68, 4.1], "Te80": [10.57, 11.31, 7.82], "Te81": [9.13, 7.36, 1.74], "Te82": [5.95, 5.99, 7.35], "Te83": [7.79, 8.96, 6.11], "Te84": [2.77, 12.04, 4.05], "Te85": [2.89, 9.55, 9.37], "Te86": [10.13, 6.02, 8.36], "Te87": [2.26, 3.03, 0.23], "Te88": [6.46, 3.32, 9.58], "Te89": [9.98, 2.54, 9.64], "Te90": [4.12, 3.04, 6.4], "Te91": [8.81, 1.54, 2.38], "Te92": [10.5, 1.92, 6.14], "Te93": [3.95, 7.2, 0.35], "Te94": [7.35, 7.98, 9.83], "Te95": [6.05, 7.59, 3.32], "Te96": [1.2, 8.15, 1.98], "Te97": [5.39, 10.77, 1.97], "Te98": [0.35, 2.43, 2.8], "Te99": [0.9, 8.7, 5.53], "Te100": [2.93, 0.85, 8.75], "Te101": [3.2, 5.15, 3.25], "Ge102": [6.43, 12.06, 10.26]}}, "gap_in_hse06_ev": 3.94, "gap_in_r2scan_ev": 3.1, "levels": [{"charges": "+1/0", "above_valence_edge_in_hse06_ev": 0.76, "below_conduction_edge_in_hse06_ev": 3.18, "above_valence_edge_in_r2scan_ev": 0.41, "notes_on_hse06": ["Here a carrier lies mainly on the film's atoms beyond the defect's first neighbours at charge +1, in a trap that the film has anyway or that the defect made."]}, {"charges": "0/−1", "above_valence_edge_in_hse06_ev": 2.79, "below_conduction_edge_in_hse06_ev": 1.15, "above_valence_edge_in_r2scan_ev": 2.21, "notes_on_hse06": ["Here a carrier lies mainly on the film's atoms beyond the defect's first neighbours at charge −1, in a trap that the film has anyway or that the defect made."]}, {"charges": "−1/−2", "above_valence_edge_in_hse06_ev": 1.39, "below_conduction_edge_in_hse06_ev": 2.55, "above_valence_edge_in_r2scan_ev": 0.97, "notes_on_hse06": ["Here a carrier lies mainly on the film's atoms beyond the defect's first neighbours at charge −1 and −2, in a trap that the film has anyway or that the defect made."]}, {"charges": "0/−2", "above_valence_edge_in_hse06_ev": 2.09, "below_conduction_edge_in_hse06_ev": 1.85, "above_valence_edge_in_r2scan_ev": 1.59, "notes_on_hse06": ["Here a carrier lies mainly on the film's atoms beyond the defect's first neighbours at charge −2, in a trap that the film has anyway or that the defect made."]}], "states_in_hse06": [{"charge": "+1", "unpaired_electrons": 1, "carriers": "some trapped elsewhere in the film", "lowest_of_the_charges_tried_at_fermi_levels": "below 0.76 eV", "formation_energy_in_r2scan_ev": -1.72, "correction_included_in_hse06_ev": -0.1, "bonds_of_the_added_Ge": "O at 1.74, O at 1.75, O at 1.76, O at 1.81 Å", "atoms_with_most_spin": [{"atom": "Te88", "spin": 0.28, "from_the_added_atom_angstrom": 3.4, "bonds": "O at 1.86, O at 1.95, O at 2.02, O at 2.04, O at 2.10 Å"}, {"atom": "O36", "spin": 0.18, "from_the_added_atom_angstrom": 4.5, "bonds": "Te at 1.92, Te at 2.04 Å"}, {"atom": "O53", "spin": 0.17, "from_the_added_atom_angstrom": 3.2, "bonds": "Te at 1.95, Te at 2.35, Te at 2.35 Å"}, {"atom": "O33", "spin": 0.12, "from_the_added_atom_angstrom": 5.4, "bonds": "Te at 1.90, Te at 2.10 Å"}], "other_minima": [{"uncorrected_energy_over_this_in_hse06_ev": 0.25, "unpaired_electrons": 1}, {"uncorrected_energy_over_this_in_hse06_ev": 0.33, "unpaired_electrons": 1}, {"uncorrected_energy_over_this_in_hse06_ev": 0.43, "unpaired_electrons": 1}], "unpaired_electrons_tried_in_either_method": [1], "starts": {"HSE06": 5, "r²SCAN": 15}, "largest_force_ev_per_angstrom": 0.017, "relaxed_positions_of_atoms_that_moved_over_0.15_angstrom": {"O1": [3.17, 4.48, 6.28], "O2": [3.84, 8.47, 10.82], "O3": [10.98, 3.88, 10.15], "O4": [5.81, 7.55, 1.3], "O5": [5.53, 3.77, 7.09], "O6": [0.23, 12.27, 9.06], "O7": [6.71, 4.2, 11.4], "O8": [8.84, 3.44, 3.56], "O9": [9.1, 12.5, 4.59], "O10": [1.57, 6.67, 0.12], "O11": [7.53, 5.54, 6.84], "O12": [10.13, 8.23, 3.49], "O13": [7.37, 9.67, 8.91], "O14": [1.9, 4.16, 10.36], "O15": [11.04, 6.89, 6.93], "O16": [9.09, 3.34, 0.95], "O17": [9.06, 0.33, 7.68], "O18": [0.55, 2.67, 5.27], "O19": [8.74, 6.18, 0.03], "O21": [10.41, 10.32, 5.89], "O22": [8.52, 6.15, 4.4], "O23": [3.18, 6.43, 8.4], "O24": [5.2, 1.29, 7.4], "O25": [9.86, 0.68, 0.66], "O26": [1.72, 9.17, 4.07], "O27": [10.98, 7.89, 0.74], "O28": [3.32, 11.78, 7.47], "O29": [7.94, 10.03, 4.52], "O30": [6.24, 2.06, 1.96], "O31": [2.34, 1.35, 10.21], "O32": [3.17, 7.5, 1.94], "O33": [6.0, 5.36, 9.12], "O34": [1.8, 1.21, 3.2], "O35": [5.09, 3.77, 3.88], "O36": [8.4, 3.7, 9.2], "O37": [-0.14, 0.09, 6.36], "O38": [4.97, 12.46, 0.43], "O39": [5.41, 6.38, 3.84], "O40": [9.64, 10.21, 1.49], "O41": [8.69, 8.98, -0.39], "O42": [9.02, 7.53, 8.62], "O43": [5.74, 10.55, 6.84], "O44": [9.73, 4.34, 5.87], "O45": [3.0, 2.29, 7.92], "O46": [11.59, 6.39, 9.49], "O47": [6.21, 1.59, 4.77], "O48": [0.79, 6.42, 2.85], "O49": [2.58, 3.56, 3.07], "O50": [3.02, 11.0, 2.08], "O51": [3.94, 9.23, 8.23], "O52": [4.2, 5.1, 1.64], "O53": [4.62, 2.81, 9.99], "O54": [5.71, 11.85, 2.95], "O55": [6.39, 7.7, 7.89], "O56": [2.89, -0.47, 5.02], "O57": [-0.21, 10.27, -0.52], "O58": [1.54, 9.5, 6.81], "O59": [4.94, 9.37, 3.3], "O60": [10.8, 2.92, 7.81], "O61": [13.87, 7.33, 6.0], "O62": [9.98, 5.72, 2.22], "O63": [10.89, 1.78, 2.92], "O64": [6.02, 8.23, 5.47], "O65": [8.01, 2.45, 6.48], "O66": [0.96, 2.7, 1.04], "O67": [7.7, 11.77, 0.71], "O68": [2.41, 10.6, 9.96], "Te69": [8.14, 5.01, 1.33], "Te70": [2.01, 5.58, 7.28], "Te71": [4.99, 1.73, 3.35], "Te72": [3.76, 10.22, 6.54], "Te73": [7.41, 0.76, 6.2], "Te74": [9.43, 11.25, -0.15], "Te75": [0.17, 5.24, -0.27], "Te76": [0.84, 11.83, -0.6], "Te77": [10.41, 6.4, 3.91], "Te78": [7.97, 4.42, 5.18], "Te79": [9.61, 10.65, 4.19], "Te80": [11.08, 11.51, 7.45], "Te81": [9.28, 8.26, 1.32], "Te82": [5.71, 5.79, 7.3], "Te83": [7.07, 9.2, 6.8], "Te84": [1.96, 11.54, 3.62], "Te85": [2.62, 8.73, 9.46], "Te86": [10.11, 6.02, 8.21], "Te87": [2.62, 2.95, 0.11], "Te88": [6.46, 3.4, 9.74], "Te89": [9.91, 2.55, 9.48], "Te90": [4.14, 2.69, 6.43], "Te91": [9.12, 1.95, 2.38], "Te92": [10.6, 2.43, 5.97], "Te93": [4.29, 6.79, 0.55], "Te94": [7.47, 7.98, 9.69], "Te95": [6.25, 8.01, 3.54], "Te96": [1.23, 7.78, 1.67], "Te97": [4.9, 10.69, 1.75], "Te98": [0.8, 2.84, 3.06], "Te99": [0.88, 8.32, 5.49], "Te100": [3.91, 0.86, 8.88], "Te101": [3.81, 5.11, 3.49], "Ge102": [6.7, 12.89, 11.65]}}, {"charge": "0", "unpaired_electrons": 0, "lowest_of_the_charges_tried_at_fermi_levels": "above 0.76 eV and below 2.09 eV", "formation_energy_in_r2scan_ev": -1.31, "bonds_of_the_added_Ge": "O at 1.73, O at 1.74, O at 1.76, O at 1.82 Å", "other_minima": [{"uncorrected_energy_over_this_in_hse06_ev": 0.13, "unpaired_electrons": 0}], "unpaired_electrons_tried_in_either_method": [0], "starts": {"HSE06": 2, "r²SCAN": 18}, "largest_force_ev_per_angstrom": 0.019, "relaxed_positions_of_atoms_that_moved_over_0.15_angstrom": {"O1": [3.16, 4.67, 6.27], "O2": [4.18, 8.08, 10.42], "O3": [11.29, 4.23, 9.97], "O4": [5.74, 8.69, 1.18], "O5": [5.47, 3.73, 6.95], "O6": [1.13, 11.58, 8.93], "O7": [6.92, 4.0, 11.24], "O8": [8.9, 3.43, 3.56], "O9": [9.0, 12.48, 4.56], "O10": [1.63, 7.04, 0.01], "O11": [7.55, 5.42, 6.87], "O12": [10.03, 8.14, 3.39], "O13": [7.43, 9.69, 8.71], "O14": [2.16, 4.42, 10.45], "O15": [10.99, 6.74, 6.9], "O16": [9.24, 3.3, 0.97], "O17": [9.8, 0.75, 8.66], "O18": [0.42, 2.27, 5.2], "O19": [8.78, 6.14, -0.1], "O20": [7.17, 1.39, 10.43], "O21": [10.29, 10.22, 5.8], "O22": [8.57, 6.03, 4.4], "O23": [3.13, 6.82, 8.18], "O25": [9.71, 0.68, 0.74], "O26": [1.17, 9.42, 4.11], "O27": [10.95, 7.98, 0.71], "O28": [3.3, 11.73, 6.47], "O29": [7.79, 10.01, 4.41], "O30": [5.91, 2.07, 1.7], "O31": [2.34, 1.61, 10.43], "O32": [3.17, 8.07, 1.86], "O33": [6.0, 5.37, 9.1], "O34": [1.63, 1.24, 3.01], "O35": [4.93, 3.79, 3.57], "O36": [8.9, 3.26, 9.39], "O37": [-0.14, -0.03, 6.55], "O38": [4.91, 12.53, -0.37], "O39": [5.32, 6.71, 2.86], "O40": [9.49, 10.22, 1.44], "O41": [8.73, 8.97, -0.55], "O42": [8.95, 7.49, 8.49], "O43": [5.67, 10.27, 6.58], "O44": [9.73, 4.14, 6.0], "O45": [3.04, 2.45, 8.02], "O47": [6.18, 1.56, 4.44], "O48": [0.85, 6.48, 2.71], "O49": [2.27, 3.63, 3.75], "O50": [1.16, 10.94, 1.76], "O51": [3.71, 9.65, 8.34], "O52": [3.31, 5.1, 1.64], "O53": [4.81, 2.6, 9.96], "O54": [5.5, 11.93, 2.42], "O55": [6.33, 7.71, 7.79], "O56": [2.79, -0.99, 3.75], "O57": [-0.37, 10.3, -0.59], "O58": [1.15, 9.42, 6.9], "O59": [5.09, 9.51, 3.59], "O60": [11.21, 2.9, 7.87], "O61": [13.61, 7.45, 5.84], "O62": [9.99, 5.69, 2.11], "O63": [10.79, 1.65, 2.93], "O64": [6.19, 7.86, 5.27], "O65": [7.82, 2.26, 6.53], "O66": [1.05, 3.16, 1.19], "O67": [7.54, 11.71, 0.72], "O68": [2.5, 10.09, 10.79], "Te69": [8.22, 4.94, 1.19], "Te70": [1.94, 5.79, 7.15], "Te71": [4.79, 1.76, 3.19], "Te72": [3.68, 9.99, 6.44], "Te73": [6.9, 0.75, 6.08], "Te74": [9.28, 11.32, -0.17], "Te75": [0.28, 5.4, -0.33], "Te76": [1.01, 11.54, -0.33], "Te77": [10.41, 6.35, 3.8], "Te79": [9.49, 10.7, 4.15], "Te80": [11.38, 11.47, 7.89], "Te81": [9.21, 8.29, 1.2], "Te82": [5.71, 5.7, 7.32], "Te83": [7.1, 9.07, 6.65], "Te84": [1.35, 11.61, 3.46], "Te85": [2.64, 8.52, 9.45], "Te87": [2.73, 3.31, 0.37], "Te88": [6.86, 3.13, 9.58], "Te89": [10.54, 2.43, 9.64], "Te90": [3.99, 2.69, 6.45], "Te91": [9.02, 1.91, 2.38], "Te92": [10.55, 2.17, 6.24], "Te93": [4.53, 7.26, 0.82], "Te94": [7.44, 8.03, 9.57], "Te95": [6.45, 8.15, 3.41], "Te96": [1.1, 7.95, 1.62], "Te97": [4.35, 10.49, 2.14], "Te98": [0.55, 2.8, 3.22], "Te99": [0.38, 8.44, 5.49], "Te100": [3.83, 1.08, 9.37], "Te101": [3.5, 5.06, 3.49], "Ge102": [6.58, 12.79, 11.48]}}, {"charge": "−1", "unpaired_electrons": 1, "carriers": "some trapped elsewhere in the film", "formation_energy_in_r2scan_ev": 0.89, "correction_included_in_hse06_ev": 0.21, "bonds_of_the_added_Ge": "O at 1.74, O at 1.74, O at 1.79, O at 1.80 Å", "atoms_with_most_spin": [{"atom": "Te71", "spin": 0.42, "from_the_added_atom_angstrom": 3.2, "bonds": "O at 1.93, O at 2.05, O at 2.11, O at 2.19 Å"}, {"atom": "Te87", "spin": 0.13, "from_the_added_atom_angstrom": 4.1, "bonds": "O at 1.88, O at 1.95, O at 2.04, O at 2.22 Å"}, {"atom": "O47", "spin": 0.11, "from_the_added_atom_angstrom": 4.0, "bonds": "Te at 1.88, Te at 2.11 Å"}], "other_minima": [{"uncorrected_energy_over_this_in_hse06_ev": 0.76, "unpaired_electrons": 1, "carriers": "on or beside the defect"}], "unpaired_electrons_tried_in_either_method": [1], "starts": {"HSE06": 4, "r²SCAN": 24}, "largest_force_ev_per_angstrom": 0.023, "relaxed_positions_of_atoms_that_moved_over_0.15_angstrom": {"O1": [3.15, 4.72, 6.29], "O2": [4.17, 8.12, 10.42], "O3": [11.25, 4.23, 10.02], "O4": [5.75, 8.72, 1.16], "O5": [5.43, 3.72, 6.95], "O6": [1.12, 11.61, 8.93], "O7": [6.92, 4.02, 11.23], "O8": [8.96, 3.38, 3.66], "O9": [9.12, 12.52, 4.45], "O10": [1.63, 7.07, 0.01], "O11": [7.52, 5.35, 6.93], "O12": [10.03, 8.12, 3.46], "O13": [7.43, 9.69, 8.71], "O14": [2.13, 4.43, 10.41], "O15": [10.98, 6.71, 6.91], "O16": [9.23, 3.31, 1.02], "O17": [9.81, 0.77, 8.64], "O18": [0.37, 2.34, 5.19], "O19": [8.72, 6.18, -0.03], "O20": [7.21, 1.39, 10.5], "O21": [10.3, 10.27, 5.8], "O22": [8.53, 6.02, 4.47], "O23": [3.12, 6.86, 8.19], "O25": [9.72, 0.67, 0.75], "O26": [1.16, 9.42, 4.12], "O27": [10.95, 7.96, 0.73], "O28": [3.28, 11.74, 6.47], "O29": [7.82, 10.08, 4.39], "O30": [5.97, 2.12, 1.72], "O31": [2.43, 1.58, 10.5], "O32": [3.18, 8.08, 1.86], "O33": [5.92, 5.39, 9.11], "O34": [1.63, 1.27, 3.08], "O35": [4.85, 3.91, 3.6], "O36": [8.92, 3.24, 9.42], "O37": [-0.12, 0.0, 6.55], "O38": [5.0, 12.47, -0.45], "O39": [5.32, 6.79, 2.85], "O40": [9.51, 10.19, 1.43], "O41": [8.72, 8.93, -0.54], "O42": [8.94, 7.48, 8.49], "O43": [5.66, 10.3, 6.59], "O44": [9.69, 4.15, 6.06], "O45": [3.05, 2.42, 8.03], "O47": [6.22, 1.64, 4.34], "O48": [0.93, 6.47, 2.73], "O49": [2.2, 3.72, 3.81], "O50": [1.19, 10.97, 1.76], "O51": [3.7, 9.67, 8.34], "O52": [3.29, 5.13, 1.64], "O53": [4.87, 2.55, 9.92], "O54": [5.36, 12.05, 2.23], "O55": [6.34, 7.72, 7.76], "O56": [2.77, -0.97, 3.76], "O57": [-0.36, 10.31, -0.6], "O58": [1.16, 9.45, 6.9], "O59": [5.13, 9.63, 3.55], "O60": [11.23, 2.92, 7.88], "O61": [13.59, 7.48, 5.86], "O62": [9.93, 5.7, 2.15], "O63": [10.82, 1.66, 2.88], "O64": [6.18, 7.94, 5.24], "O66": [1.16, 3.17, 1.21], "O67": [7.57, 11.72, 0.78], "O68": [2.5, 10.14, 10.78], "Te69": [8.18, 4.92, 1.23], "Te70": [1.93, 5.82, 7.17], "Te71": [4.58, 1.95, 3.05], "Te72": [3.67, 10.01, 6.44], "Te73": [6.87, 0.83, 5.91], "Te74": [9.28, 11.32, -0.15], "Te75": [0.31, 5.39, -0.32], "Te76": [0.99, 11.56, -0.34], "Te77": [10.33, 6.32, 3.87], "Te78": [7.97, 4.25, 5.29], "Te79": [9.54, 10.71, 4.12], "Te80": [11.39, 11.49, 7.88], "Te81": [9.2, 8.26, 1.19], "Te82": [5.67, 5.68, 7.33], "Te83": [7.1, 9.1, 6.64], "Te84": [1.33, 11.64, 3.46], "Te85": [2.64, 8.55, 9.46], "Te87": [2.84, 3.36, 0.38], "Te88": [6.89, 3.07, 9.61], "Te89": [10.57, 2.42, 9.65], "Te90": [3.96, 2.67, 6.44], "Te91": [9.01, 1.9, 2.43], "Te92": [10.53, 2.21, 6.26], "Te93": [4.55, 7.29, 0.83], "Te94": [7.42, 8.02, 9.55], "Te95": [6.45, 8.24, 3.37], "Te96": [1.11, 7.95, 1.63], "Te97": [4.28, 10.55, 2.1], "Te98": [0.54, 2.83, 3.2], "Te99": [0.37, 8.46, 5.5], "Te100": [3.86, 1.03, 9.38], "Te101": [3.4, 5.16, 3.5], "Ge102": [6.59, 12.8, 11.57]}}, {"charge": "−2", "unpaired_electrons": 0, "carriers": "some trapped elsewhere in the film", "lowest_of_the_charges_tried_at_fermi_levels": "above 2.09 eV", "formation_energy_in_r2scan_ev": 1.86, "correction_included_in_hse06_ev": 0.53, "bonds_of_the_added_Ge": "O at 1.75, O at 1.76, O at 1.83, O at 1.87, O at 1.99 Å", "shortest_new_or_shortened_unbridged_contacts_between_the_films_cations": ["Te71–Te87 at 3.13 Å"], "trapped_pairs": [{"what": "a pair of electrons", "mainly_on": [{"atom": "Te87", "share": 0.4, "from_the_added_atom_angstrom": 4.2, "bonds": "O at 1.94, O at 2.10, O at 2.25, Te at 3.13 Å"}, {"atom": "Te71", "share": 0.12, "from_the_added_atom_angstrom": 3.2, "bonds": "O at 1.89, O at 1.91, O at 2.04, Te at 3.13 Å"}]}], "unpaired_electrons_tried_in_either_method": [0, 2], "starts": {"HSE06": 1, "r²SCAN": 32}, "largest_force_ev_per_angstrom": 0.028, "relaxed_positions_of_atoms_that_moved_over_0.15_angstrom": {"O1": [3.0, 4.54, 6.58], "O2": [4.33, 8.13, 10.33], "O3": [11.27, 4.17, 9.85], "O4": [5.86, 8.81, 1.07], "O5": [5.37, 3.66, 7.27], "O6": [1.17, 11.66, 8.87], "O7": [7.09, 3.94, 11.35], "O8": [8.79, 3.2, 3.67], "O10": [1.75, 7.17, -0.21], "O11": [7.54, 5.2, 7.03], "O12": [10.42, 7.91, 3.88], "O13": [7.55, 9.66, 8.75], "O14": [2.03, 4.96, 9.22], "O15": [10.6, 6.7, 6.65], "O16": [9.45, 3.31, 1.1], "O17": [9.86, 0.62, 8.64], "O18": [0.38, 2.34, 5.12], "O19": [8.75, 6.18, 0.21], "O20": [7.43, 1.22, 10.82], "O21": [9.63, 10.93, 6.15], "O22": [8.53, 5.9, 4.59], "O23": [3.23, 7.02, 7.92], "O24": [5.33, 1.16, 7.16], "O25": [9.99, 0.47, 0.79], "O26": [1.46, 9.37, 3.97], "O27": [11.11, 7.62, 0.77], "O28": [3.46, 11.74, 6.28], "O29": [7.84, 10.0, 4.31], "O30": [6.01, 2.04, 1.76], "O31": [2.74, 1.08, 10.9], "O32": [3.31, 8.03, 1.73], "O33": [5.97, 5.54, 9.22], "O34": [1.68, 1.28, 2.99], "O36": [8.97, 3.04, 9.42], "O37": [-0.04, -0.08, 6.45], "O38": [5.43, 12.0, -0.5], "O39": [5.45, 6.82, 2.72], "O40": [9.87, 9.96, 1.46], "O41": [8.75, 8.74, -0.43], "O42": [8.81, 7.37, 8.51], "O43": [5.9, 10.35, 6.56], "O44": [9.65, 3.99, 6.04], "O45": [3.13, 2.19, 8.38], "O46": [11.33, 6.7, 9.32], "O47": [5.86, 1.75, 4.53], "O48": [1.36, 6.25, 2.57], "O49": [2.16, 3.78, 3.65], "O50": [1.34, 10.91, 1.68], "O51": [3.93, 9.78, 8.29], "O52": [3.47, 5.13, 1.45], "O53": [5.02, 2.2, 10.26], "O54": [5.62, 11.91, 2.09], "O55": [6.33, 7.75, 7.76], "O56": [3.0, -0.87, 3.59], "O57": [-0.12, 10.16, -0.67], "O58": [1.7, 9.49, 6.76], "O59": [5.2, 9.57, 3.48], "O60": [11.24, 2.77, 7.79], "O61": [13.52, 7.4, 5.55], "O62": [9.98, 5.66, 2.38], "O63": [10.83, 1.57, 2.98], "O64": [6.28, 7.91, 5.23], "O65": [7.79, 2.2, 6.39], "O66": [1.16, 3.08, 1.14], "O67": [7.91, 11.55, 1.02], "O68": [2.71, 10.25, 10.67], "Te69": [8.34, 4.81, 1.47], "Te70": [1.92, 5.81, 7.38], "Te71": [4.55, 2.12, 3.0], "Te72": [3.81, 10.0, 6.36], "Te74": [9.51, 11.1, -0.05], "Te75": [0.54, 5.39, -0.81], "Te76": [1.08, 11.56, -0.37], "Te77": [10.38, 6.1, 4.21], "Te78": [7.89, 4.1, 5.34], "Te79": [9.54, 10.75, 4.31], "Te80": [11.47, 11.45, 7.81], "Te81": [9.36, 8.0, 1.22], "Te82": [5.69, 5.63, 7.43], "Te83": [7.24, 9.07, 6.67], "Te84": [1.54, 11.6, 3.38], "Te85": [2.82, 8.67, 9.39], "Te86": [9.93, 5.89, 8.14], "Te87": [2.99, 3.15, 0.49], "Te88": [7.01, 2.81, 9.87], "Te89": [10.67, 2.33, 9.59], "Te90": [3.91, 2.59, 6.76], "Te91": [9.04, 1.73, 2.42], "Te92": [10.58, 2.09, 6.13], "Te93": [4.76, 7.28, 0.77], "Te94": [7.35, 8.0, 9.59], "Te95": [6.58, 8.24, 3.4], "Te96": [1.26, 7.81, 1.51], "Te97": [4.47, 10.46, 1.95], "Te98": [0.52, 2.8, 3.04], "Te99": [0.73, 8.49, 5.44], "Te100": [4.07, 0.67, 9.62], "Te101": [3.2, 5.32, 3.29], "Ge102": [6.74, 12.49, 11.86]}}]}